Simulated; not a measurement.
{"formula": "Ba2Ca2Ni3C5", "space_group": "C2/m", "property": "electric field gradients and quadrupole couplings", "method": {"name": "r²SCAN", "program": "our DFT code", "known_error": "In our tests on 74 crystals, 83 quadrupole couplings of various elements lay typically 10% from the measured ones, and within 25% four times in five, though small ones can be far off."}, "notes": ["The gradients are for atoms at rest. Vzz is the tensor's principal value of largest size. A coupling is the size of eQVzz/h, for the isotope's tabulated quadrupole moment Q (Stone, IAEA, INDC(NDS)-0833, 2021). A site's number counts its element's sites in the structure's order."], "caution": "Some of these results are doubtful; see the notes after them.", "values": {"sites": {"Ba": {"Vzz_1e21_V_per_m2": -11.9, "asymmetry": 0.15, "Vzz_axis": "at 57° to its shortest bond (to C)", "isotope": "137Ba", "quadrupole_coupling_size_MHz": 67.8, "highest_NQR_line_MHz": 34.0}, "Ca": {"Vzz_1e21_V_per_m2": -3.89, "asymmetry": 0.73, "isotope": "43Ca", "quadrupole_coupling_size_MHz": 3.84, "highest_NQR_line_MHz": 0.775}, "Ni1": {"Vzz_1e21_V_per_m2": -3.24, "asymmetry": 0.79, "isotope": "61Ni", "quadrupole_coupling_size_MHz": 12.7, "highest_NQR_line_MHz": 6.97}, "Ni2": {"Vzz_1e21_V_per_m2": 8.11, "asymmetry": 0.51, "isotope": "61Ni", "quadrupole_coupling_size_MHz": 31.8, "highest_NQR_line_MHz": 16.6}, "C1": {"Vzz_1e21_V_per_m2": 3.13, "asymmetry": 0.19}, "C2": {"Vzz_1e21_V_per_m2": -5.01, "asymmetry": 0.11}, "C3": {"Vzz_1e21_V_per_m2": -5.29, "asymmetry": 0.05}}}, "structure": {"cell": {"a": 11.418, "b": 3.873, "c": 10.491, "beta": 111.72}, "sites": [["Ba", "4i", 0.0872, 0, 0.3879], ["Ca", "4i", 0.2624, 0, 0.853], ["Ni", "2a", 0, 0, 0], ["Ni", "4i", 0.4439, 0, 0.1399], ["C", "2b", 0, 0.5, 0], ["C", "4i", 0.3314, 0, 0.366], ["C", "4i", 0.3823, 0, 0.2748]], "relaxed_in": "r²SCAN", "starting_structure": "a calculated one, made by putting other elements into a structure from the Materials Project or the Crystallography Open Database and relaxing it with the learned potential PET-OMat"}, "ground_state": {"method": "r²SCAN", "program": "our DFT code", "energy_above_hull_meV_per_atom": 9, "magnetic_order": "none"}, "notes_on_the_results": {"notes": ["The gradient at Ni1 and Ni2 is less sure than the known error says. In our repeats of gradients over 0.3 × 10²¹ V/m² that passed our other checks, our DFT code's and VASP's sizes differed by over a quarter at 17 of 48 sites of Ni and 12 of 44 of Ir, against 4% of all others.", "At Ca, Ni1, Ni2, C1, C2 and C3, a coarser mesh of k-points may change the gradient by up to a quarter, or by 0.04 × 10²¹ V/m² where it is small."]}, "run_times": {"this_property": ["Our DFT code, r²SCAN single point with electric field gradients, 2 runs (12 atoms): 15 s (432 k-points) and 30 s (972 k-points) on 16 vCPUs (AMD EPYC)."]}}